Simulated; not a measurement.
{"formula": "Fr2NaVCl6", "space_group": "Fm-3m", "property": "effective masses", "method": {"name": "r²SCAN+U+rVV10 without spin–orbit coupling or phonons, as the bare bands' conductivity masses, averaged over each edge's carriers at 300 K", "program": "The DFT code and BoltzTraP2 26.3.1"}, "notes": ["The distance to the next band is the least at one k-point, among the states within 0.1 eV of the edge.", "The masses are averaged over magnetic domains.", "A density-of-states mass is that of one band with both spins which would hold as many carriers.", "The moments are held in their order, which a real crystal may have lost at 300 K. Another order, even of nearly the same energy, can halve or double a heavy mass.", "These masses can depend strongly on the U, and with the same U two codes differed by a quarter in one of our tests. Real carriers in such a crystal may hop as small polarons, which are left out.", "The remaining notes are on the crystal's structure and ground state.", "Nearly all the compounds of Fr from which the hull is built are copies of like elements' compounds, so a missing competing phase is likelier than usual.", "In our tests on five chlorides and bromides, the gap in r²SCAN with a U was up to 1.5 eV too narrow.", "r²SCAN+U+rVV10 can choose the wrong magnetic order, or give one to a crystal that really has none."], "caution": "Some of these results are doubtful; see the notes after them.", "structure": {"cell": {"a": 10.348}, "sites": [["Fr", "8c", 0.25, 0.25, 0.25], ["Na", "4a", 0, 0, 0], ["V", "4b", 0.5, 0.5, 0.5], ["Cl", "24e", 0.2677, 0, 0]], "relaxed_in": "r²SCAN+U+rVV10 (U = 1 eV on V)", "starting_structure": "a guess, made by putting other elements into another crystal's structure, with its cell estimated from like compounds, by learned potentials and a fit to DFT's volumes"}, "values": {"electron_mass_mₑ": 23, "electron_density_of_states_mass_mₑ": 8.6, "effective_density_of_conduction_states_at_300_K_per_cm3": 6.4e+20, "conduction_bottom_at": "Γ", "distance_to_the_next_conduction_band_of_its_spin_eV": 1.18, "distance_to_the_conduction_bottom_of_the_other_spin_eV": 1.18, "hole_mass_mₑ": 8.6, "hole_density_of_states_mass_mₑ": 7.8, "effective_density_of_valence_states_at_300_K_per_cm3": 5.4e+20, "valence_top_at": "X", "distance_to_the_next_valence_band_of_its_spin_eV": 0.02, "distance_to_the_valence_top_of_the_other_spin_eV": 0.78}, "ground_state": {"method": "r²SCAN+U+rVV10", "program": "dft", "energy_above_hull_meV_per_atom": 0, "magnetic_order": "ferromagnetic", "kind_of_order_is_decided_in_this_method": false}, "notes_on_the_results": {"notes": ["The gap of these bands, 1.54 eV, is well under HSE06's, 2.99, but HSE06 can overstate the gaps of such compounds, so either may be the nearer.", "The remaining notes are on the crystal's structure and ground state.", "The magnetic order is undecided, since the lowest states are too close to rank with confidence. The spins lie 7.3 Å or more apart and hardly couple, so they would be paramagnetic at all but the lowest temperatures.", "The gap depends on the order: in r²SCAN+U+rVV10 and on the same k-points, another state, with opposed spins and no net moment, has a gap that is 0.08 eV wider."], "on_the_method": {"known_error": "We have no test on magnets or on bands as narrow as its electrons' and holes', whose masses depend strongly on the functional and the U, and whose real carriers often hop as small polarons."}}, "run_times": {"this_property": ["r²SCAN+U+rVV10 single point with band energies, 5 runs (10 atoms, 6×6×6 k-mesh, spin-polarised): from 22 s (bands at 21 k-points) to 82 s (bands at 320 k-points) on 16 vCPUs, summing to 3.6 min.", "BoltzTraP2, band interpolation and Boltzmann transport (10 atoms, 3 bands, 190 irreducible k-points): 4 s on 4 vCPUs (AMD EPYC).", "Together these used 58 vCPU-minutes."]}}